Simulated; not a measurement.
{"formula": "Sr2CeS4", "space_group": "Pbam", "property": "relaxed structure and formation energy", "method": {"name": "r²SCAN+rVV10", "program": "dft", "known_error": "On compounds with a large volume per atom in our tests, it missed measured formation enthalpies by 0.06 eV per atom and volumes by 1.7% on average. Its competing phases and elements may have used any of our builds. Put on one zero, their energies agreed within 0.13 meV per atom in nine of ten, but about one magnetic run in fifty ended in another state."}, "notes": ["A learned potential took the relaxation's first steps, and DFT finished it. No distortion of lower symmetry was looked for, except any that an order of spins or orbitals brings, so the crystal may be unstable against one.", "The hull is built from a list of measured and predicted phases of these elements, in the same method. Most of those were relaxed by a learned potential and then loosely by DFT, which in a few left the potential's cell as it was.", "A label such as S1 counts that element's sites, in the structure's order.", "The formation energy is relative to fcc Sr (ferromagnetic in r²SCAN+rVV10, unlike the real metal; the moments lower that metal by about 8 meV per Sr atom), fcc Ce and orthorhombic S₈.", "Our list of phases has no other structure of this formula, so none was compared.", "r²SCAN leaves the 4f electron of trivalent Ce at the Fermi level, which can make an insulator a metal. A partly filled 4f shell has several states in r²SCAN, and a calculation can end in one that is up to 0.1 eV per atom above the lowest.", "The gap in r²SCAN+rVV10 is typically 20 to 30% too narrow, by our tests."], "caution": "Some of these results are doubtful; see the notes after them.", "values": {"formation_energy_eV_per_atom": -2.29, "energy_above_hull_meV_per_atom": 22, "cohesive_energy_eV_per_atom": 5.22, "band_gap_eV": 1.36, "gap_is_direct": true, "least_direct_gap_eV": 1.36, "density_g_per_cm3": 3.95, "volume_Å3_per_atom": 26.67, "magnetic_order": "none", "dimensions_of_bonding": 3, "is_polar": false, "nearest_neighbours_Å": {"Ce–S": 2.66, "Sr–S": 2.97}, "neighbours": {"Sr": "7 S at 2.97 to 3.39 Å", "Ce": "6 S (2 at 2.66 and 4 at 2.78 Å) [CeS₆ octahedron, angles 81 to 99°]", "S1": "2 Ce at 2.78 Å and 3 Sr (1 at 3.06, 1 at 3.08 and 1 at 3.39 Å)", "S2": "1 Ce at 2.66 Å and 4 Sr (2 at 2.97 and 2 at 2.98 Å)"}, "lowest_mixture_of_other_formulas": [{"formula": "SrCe2S5", "space_group": "P2_1/c", "share_of_atoms": 0.571, "formation_energy_eV_per_atom": -2.179, "structure_is_by_analogy": true}, {"formula": "SrS", "space_group": "Fm-3m", "share_of_atoms": 0.429, "formation_energy_eV_per_atom": -2.489, "structure_is_from": "the Materials Project"}], "energy_above_that_mixture_meV_per_atom": 22}, "structure": {"cell": {"a": 7.352, "b": 11.97, "c": 4.243}, "sites": [["Sr", "4g", 0.0842, 0.3166, 0], ["Ce", "2b", 0, 0, 0.5], ["S", "4g", 0.2316, 0.0482, 0], ["S", "4h", 0.1358, 0.7937, 0.5]], "relaxed_in": "r²SCAN+rVV10", "before_relaxation": {"source": "a calculated one from the Alexandria database", "space_group": "Pbam", "cell": {"a": 7.387, "b": 12.114, "c": 4.269}, "sites": [["Sr", "4g", 0.0836, 0.3164, 0], ["Ce", "2b", 0, 0, 0.5], ["S", "4g", 0.2306, 0.0471, 0], ["S", "4h", 0.1358, 0.7947, 0.5]]}}, "notes_on_the_results": {"notes": ["Through its 7 S, Sr shares faces with 2 Sr, edges with 3 Sr and 4 Ce, and corners with 6 Sr and 2 Ce. Through its 6 S, Ce shares edges with 8 Sr and 2 Ce, and corners with 4 Sr.", "The relaxed crystal is itself among the listed phases, one from Alexandria.", "No moments survive from a start with parallel spins.", "The band gap is direct, at a point near k = (0.16, 0.24, 0). The conduction bands are as low at the zone-boundary point k = (0.5, 0.5, 0), to within 0.01 eV. Here k is in the reciprocal axes of the conventional cell.", "Its Ce comes out tetravalent, with no moment, which is doubtful in a compound without N, O, F or Cl: in our tests Ce was trivalent in all 30 such compounds that had a gap and a measured structure, though most of their formulas ask for that. So the real crystal, if it exists, may have moments on Ce, and then a narrower gap or none, whatever the method's usual error."]}, "run_times": {"relaxation_and_ground_state": ["The learned potential PET-MAD, first guess at the structure, which DFT may not use (14 atoms): 9 s on 4 vCPUs (Intel Xeon).", "r²SCAN+rVV10 single point, 2 runs (14 atoms): 22 s (120 k-points) and 30 s (30 k-points, spin-polarised) on 4 vCPUs (Intel Xeon).", "r²SCAN+rVV10 relaxation (14 atoms, 30 k-points, 5 steps): 9 s on 16 vCPUs (Intel Xeon).", "r²SCAN+rVV10 single point with band energies, 2 runs (14 atoms, 30 k-points): 9 s (bands at 33 k-points) and 16 s (bands at 68 k-points) on 16 vCPUs (Intel Xeon).", "r²SCAN+rVV10 single point with band energies, 3 runs (14 atoms, 30 k-points): from 20 s (bands at 20 k-points) to 28 s (bands at 14 k-points) on 4 vCPUs (Intel Xeon), summing to 71 s.", "Together these used 18 vCPU-minutes."]}}